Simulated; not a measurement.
{"formula": "CuSn2As3", "space_group": "Cc", "property": "surface energy and work function", "of": {"face": "(0 1 0)", "termination": "As, with CuSnAs at 0.17 Å beneath it as cut"}, "method": {"name": "r²SCAN+rVV10 on a slab", "program": "dft", "known_error": "In our r²SCAN tests, work functions were 0.2 eV too low on average and up to 0.7 (37 faces of 16 crystals), and five elements' mean surface energies within 21% of measurement; compounds' are untested."}, "notes": ["The surface stress is rough: in our test on one face of a metal, it went from 0.8 to 1.9 N/m with the mesh and the thickness.", "The cut breaks 4.1 Cu–As (2.36 Å) and 4.1 Sn–As (2.65 Å) bonds per nm², for the two new faces together.", "The slab is bare and stoichiometric. A learned potential (PET-OMat) chose its cut and starting positions, from which r²SCAN+rVV10 relaxed it. A reconstruction may have been missed, and no other thickness was tried.", "The values leave out spin–orbit coupling."], "caution": "The crystal's structure or ground state is in some doubt; see the notes after the results.", "values": {"surface_energy_J_per_m2": 0.78, "work_function_eV": 4.71, "tensile_surface_stress_averaged_over_directions_N_per_m": 0.2, "outer_atoms_move_out_from_slab_middle_A": {"As": 0.05}}, "structure": {"cell": {"a": 7.182, "b": 12.439, "c": 7.197, "beta": 109.65}, "sites": [["Cu", "4a", 0, 0.0806, 0], ["Sn", "4a", 0.0051, 0.2447, 0.5132], ["Sn", "4a", 0.0246, 0.418, 0.0144], ["As", "4a", 0.353, 0.0829, 0.1248], ["As", "4a", 0.3941, 0.2626, 0.623], ["As", "4a", 0.4086, 0.4317, 0.1547]], "relaxed_in": "r²SCAN+rVV10", "starting_structure": "a calculated one from the Alexandria database", "slab": {"atoms": 24, "thickness_A": 12.4, "surface_cell": {"a": 7.18, "b": 7.2, "gamma": 109.6}}}, "ground_state": {"method": "r²SCAN+rVV10", "program": "dft", "energy_above_hull_meV_per_atom": 0, "magnetic_order": "none"}, "notes_on_the_results": {"notes": ["The remaining notes are on the crystal's structure and ground state.", "The ground state's bands, in r²SCAN+rVV10, touch or overlap only slightly, and that functional can close a real gap."]}, "run_times": {"this_property": ["The learned potential PET-OMat, first guess at the structure, which DFT may not use (12 atoms): 12 s on 4 vCPUs (AMD EPYC).", "The learned potential PET-OMat, screening and relaxations of candidate slabs, 3 runs (at most 128 atoms): from 65 s (1 face) to 6.7 min (14 faces) on 16 vCPUs (AMD EPYC), summing to 9.3 min.", "r²SCAN+rVV10 relaxation in a fixed cell, 4 runs (cell with vacuum): from 64 s (24 atoms, 36 k-points, 6 steps) to 3.5 min (48 atoms, 15 k-points, 7 steps) on 16 vCPUs (AMD EPYC), summing to 9.9 min.", "r²SCAN+rVV10 single point, 5 runs: from 57 s (12 atoms, 728 k-points) to 2.4 min (48 atoms, 28 k-points, cell with vacuum) on 16 vCPUs (AMD EPYC), summing to 6.8 min.", "r²SCAN+rVV10 single point with band energies (24 atoms, 56 k-points, bands at 20 k-points, cell with vacuum): 93 s on 16 vCPUs (AMD EPYC).", "r²SCAN+rVV10 single point, 2 runs: 29 s (12 atoms, 640 k-points) and 2.1 min (24 atoms, 364 k-points) on 16 vCPUs (AMD EPYC).", "r²SCAN+rVV10 single point (12 atoms, 704 k-points): 5.2 min on 4 vCPUs (Intel Xeon 6975P-C).", "Together these used 8.4 vCPU-hours.", "These runs were for 4 cuts of its faces together."]}}